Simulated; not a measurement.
{"formula": "La2O2Te", "space_group": "I4/mmm", "property": "elastic stiffness", "method": {"name": "r²SCAN, from the stresses under strains of about 1% with the atoms relaxed, at 0 K", "program": "dft", "known_error": "In our tests of r²SCAN on semiconductors and insulators without moments, the bulk modulus was typically 6% from the measured one (167 crystals), and the shear modulus 4%, mostly too high (57)."}, "notes": ["The constants are the independent ones, in Voigt's notation, with x along a and y in the plane of a and b.", "The first three moduli are a polycrystal's, as Hill's means of Reuss's and Voigt's bounds, and they give the sound speeds and the Debye temperature. The hydrostatic bulk modulus is a single crystal's, in the limit of zero pressure. The minimum conductivity is Cahill's estimate of what vibrations alone would carry in the same solid fully disordered, at high temperature, and isn't the crystal's.", "An elastically stable crystal can still have unstable vibrations.", "The values leave out spin–orbit coupling.", "The remaining notes are on the crystal's structure and ground state.", "The gap in r²SCAN is typically 20 to 30% too narrow, by our tests.", "With spin–orbit coupling a gap in r²SCAN is usually too narrow, so it needn't be nearer the real one than the gap without."], "structure": {"cell": {"a": 4.131, "c": 13.159}, "sites": [["La", "4e", 0, 0, 0.3409], ["O", "4d", 0, 0.5, 0.25], ["Te", "2a", 0, 0, 0]], "relaxed_in": "r²SCAN", "starting_structure": "a measured one from the Crystallography Open Database"}, "values": {"bulk_modulus_GPa": 72.2, "shear_modulus_GPa": 35.9, "young_modulus_GPa": 92.3, "poisson_ratio": 0.29, "elastically_stable": true, "elastic_constants_GPa": {"C11": 156, "C12": 40.0, "C13": 40.5, "C33": 106, "C44": 21.9, "C66": 52.1}, "density_g_per_cm3": 6.47, "hydrostatic_bulk_modulus_GPa": 71.1, "bulk_modulus_bounds_GPa": [71.1, 73.4], "shear_modulus_bounds_GPa": [32.7, 39.0], "universal_anisotropy_index": 0.99, "bulk_over_shear_modulus": 2.01, "young_moduli_along_x_y_z_GPa": [137, 137, 88.8], "linear_compressibilities_along_x_y_z_per_TPa": [3.73, 3.73, 6.62], "longitudinal_sound_speed_km_per_s": 4.31, "transverse_sound_speed_km_per_s": 2.35, "mean_sound_speed_km_per_s": 2.63, "debye_temperature_K": 277, "minimum_lattice_thermal_conductivity_W_per_m_K": 0.63}, "ground_state": {"method": "r²SCAN", "program": "dft", "energy_above_hull_meV_per_atom": 0, "magnetic_order": "none"}, "run_times": {"this_property": ["r²SCAN relaxation in a fixed cell for the elastic constants, 5 runs (5 atoms, 147 k-points): from 6 s (1 step) to 26 s (5 steps) on 4 vCPUs (Intel Xeon), summing to 86 s."]}}